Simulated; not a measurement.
{"formula": "MgGaAlTe4", "space_group": "I-4", "property": "Pockels effect", "method": {"name": "r²SCAN perturbation theory for χ⁽²⁾, the Raman tensors and the Born charges, and r²SCAN+rVV10 finite displacements for the vibrations at Γ, in a clamped cell at 0 K and at low optical frequency", "program": "The DFT code, with our own scripts for combining those by Veithen, Gonze and Ghosez's formula", "known_error": "In our tests on ten bulk crystals with gaps over 1.5 eV in r²SCAN, a main entry was typically 16% from the measured one and 0.6 to 1.3 times it, but three or four times off against films of AlN and GaN, and other entries were rougher."}, "notes": ["r is in Voigt's notation, with x, y and z along a, b and c. Symmetry gives the entries that aren't listed, and all change sign in the inverted crystal.", "Each largest value is over all polarisations of the light and directions of the field. The field's sense, which isn't given, is the one that makes r positive, and its parts' signs follow that.", "A field E changes the refractive index n by −n³rE/2.", "The values leave out spin–orbit coupling.", "The remaining notes are on the crystal's structure and ground state.", "The gap in r²SCAN+rVV10 is typically 20 to 30% too narrow, by our tests.", "With spin–orbit coupling a gap in r²SCAN+rVV10 is usually too narrow, so it needn't be nearer the real one than the gap without."], "structure": {"cell": {"a": 6.186, "c": 11.712}, "sites": [["Mg", "2a", 0, 0, 0], ["Ga", "2b", 0, 0, 0.5], ["Al", "2c", 0, 0.5, 0.25], ["Te", "8g", 0.2284, 0.2477, 0.637]], "relaxed_in": "r²SCAN+rVV10", "starting_structure": "a calculated one, made by putting other elements into a structure from the Materials Project or the Crystallography Open Database and relaxing it with the learned potential PET-OMat"}, "values": {"largest_r_pm_per_V": 5.33, "largest_n3r_pm_per_V": 101, "largest_n3r_over_the_permittivity_along_the_field_pm_per_V": 10.7, "of_the_largest_r": {"light_polarised": "at θ = 52° from z and φ = −38° from x", "field": "at θ = 60° from z and φ = −41° from x", "electrons_part_pm_per_V": 4.75, "ions_part_pm_per_V": 0.58, "clamped_permittivity_along_the_field": 9.46, "vibrations_that_give_most": [{"frequency_cm-1": 60, "part_pm_per_V": 0.7, "kinetic_energy": "87% on Te"}, {"frequency_cm-1": 196, "part_pm_per_V": -0.25, "kinetic_energy": "67% on Ga and 33% on Te"}, {"frequency_cm-1": 83, "part_pm_per_V": 0.23, "kinetic_energy": "77% on Te and 15% on Ga"}]}, "r_pm_per_V": {"r41": -4.69, "r63": -4.11, "r13": 1.07, "r51": 0.92}, "electrons_parts_pm_per_V": {"r41": -4.01, "r63": -4.18, "r13": 0.82, "r51": 0.78}, "ions_parts_pm_per_V": {"r41": -0.68, "r63": 0.08, "r13": 0.25, "r51": 0.13}, "refractive_indices_for_light_polarised": {"across c": 2.642, "along c": 2.699}}, "ground_state": {"method": "r²SCAN+rVV10", "program": "dft", "energy_above_hull_meV_per_atom": 0, "magnetic_order": "none"}, "notes_on_the_results": {"notes": ["The electrons' response keeps r²SCAN's own gap, which is about 1.7 eV on its k-mesh, though a mesh can miss the band edges. The cell is clamped, as above its acoustic resonances, so the part that a piezoelectric strain adds is left out.", "The product n³r is largest for about the same light and field as r.", "The ratio of n³r to the clamped permittivity along the field is largest for about the same light and field as r."]}, "run_times": {"this_property": ["r²SCAN DFPT Raman tensors and χ⁽²⁾ with their ground state (7 atoms, 4×4×4 k-mesh, 7×7×7 k-mesh for the density and further k-points of its own for the field's response): 2.8 min on 16 vCPUs (AMD EPYC).", "r²SCAN+rVV10 finite-difference Γ-point phonons with their ground state (7 atoms, 75 k-points): 45 s on 16 vCPUs (AMD EPYC).", "r²SCAN DFPT permittivity and Born charges with their ground state (7 atoms, 75 k-points, further k-points of its own for the field's response): 19 s on 16 vCPUs (AMD EPYC).", "Together these used 61 vCPU-minutes."]}}